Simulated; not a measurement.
{"series": "Crystals of M4(NO3)6O (NO3 is O=[N+]([O-])[O-])", "what_changes": "the metal M, or the crystal's form", "about": "These values are gathered from the members' own records, and the series may have further members that aren't given here. A pair of members is compared in the methods that have both. The methods disagree on it if two put it in opposite orders, each by more than any stated margin, and it's otherwise too close to tell if one is within that margin. Signs are counted likewise. A percentage is null where the mean size is within the margin. Agreement between methods doesn't show that they're right.", "quantities": [{"quantity": "the static energy of sublimation, in kJ/mol", "methods_and_checks": ["Plane-wave PAW DFT in VASP 6.6.1, at 520 eV, without spin–orbit coupling. rev-vdW-DF2 relaxed the crystal, with its cell and in its starting symmetry unless a mode at Γ proved clearly unstable, and the free molecule. r²SCAN-D4, r²SCAN+rVV10 and, in all but the dearest crystals, PBE0-D4 are single points on those structures. The compound is taken to stay this crystal and to evaporate whole: melting, other crystal forms, the loss of a ligand and decomposition weren't calculated, so a value doesn't show that it can be sublimed. In a check against measurements, rev-vdW-DF2 met our marks for enthalpies and temperatures, but missed our mark for changes between like compounds. They're mostly halides, carbonyls, cyclopentadienyls and β-diketonates, with no amide or alkoxide. Some vibrations, single points and gases' shapes were redone after its first scores. On 69 measured crystals the enthalpy's mean error was 13% in rev-vdW-DF2, 13% in r²SCAN-D4, 19% in r²SCAN+rVV10 and 11% in PBE0-D4, with biases of +8%, +3%, +17% and +3%. Part of that is the measurements', as two of one compound differ by 13% on average, in the 39 that have several. In rev-vdW-DF2 the change between 92 like pairs was off by 14 kJ/mol (81% of its mean size), with the right sign in 40 of the 53 changes of 10 kJ/mol or more. On 29, the kelvins at which a measured pressure is reached were off by 8%, 12%, 8% and 12%, in that order of methods, and the pressures by a mean 1.0, 1.6, 1.0 and 1.7 powers of ten. For the 16 metal-organics, hypothetical packings included, log10 of the calculated pressure over the measured one averaged +1.2, +1.9, +0.1 and +2.4, and 9 M(acac)3's entropies of sublimation were 12 to 20% too high, which r²SCAN+rVV10's high enthalpies offset. Hypothetical packings were off by 24% in 25 enthalpies and 15% in 6 temperatures, in rev-vdW-DF2. The worst temperature, ZrBr4's, was off by -44%."], "members": [{"member": "Be4(NO3)6O in P3, COD 1526857", "rev-vdW-DF2": 118.6, "r²SCAN-D4": 119.1, "r²SCAN+rVV10": 141.0, "PBE0-D4": 106.4}, {"member": "Be4(NO3)6O in Pa-3, COD 2006315", "rev-vdW-DF2": 124.2, "r²SCAN-D4": 125.2, "r²SCAN+rVV10": 149.1}], "agreement": {"margin": 2.0, "all methods": {"on_each_member's_sign": {"agree": 2, "disagree": 0}, "on_each_pair's_order": {"agree": 1, "disagree": 0}}, "r²SCAN-D4 against rev-vdW-DF2": {"on_each_member's_sign": {"agree": 2, "disagree": 0}, "on_each_pair's_order": {"agree": 1, "disagree": 0}, "mean_difference": 0.75, "mean_absolute_difference_as_percent_of_the_mean_size": 0.6, "mean_absolute_difference_in_changes_between_members_as_percent_of_their_mean_size": 8.9}, "r²SCAN+rVV10 against rev-vdW-DF2": {"on_each_member's_sign": {"agree": 2, "disagree": 0}, "on_each_pair's_order": {"agree": 1, "disagree": 0}, "mean_difference": 23.6, "mean_absolute_difference_as_percent_of_the_mean_size": 19.5, "mean_absolute_difference_in_changes_between_members_as_percent_of_their_mean_size": 44.6}}}, {"quantity": "the temperature at which the crystal's vapour pressure is 133 Pa, in K", "methods_and_checks": ["Plane-wave PAW DFT in VASP 6.6.1, at 520 eV, without spin–orbit coupling. rev-vdW-DF2 relaxed the crystal, with its cell and in its starting symmetry unless a mode at Γ proved clearly unstable, and the free molecule. r²SCAN-D4, r²SCAN+rVV10 and, in all but the dearest crystals, PBE0-D4 are single points on those structures. The compound is taken to stay this crystal and to evaporate whole: melting, other crystal forms, the loss of a ligand and decomposition weren't calculated, so a value doesn't show that it can be sublimed. Every method shares rev-vdW-DF2's harmonic vibrations. The crystal has no thermal expansion or disorder, which overstates the entropy of sublimation and the pressure. The gas is ideal, with one conformer and any mirror image. Above its melting point the real pressure is the liquid's, which is lower. In a check against measurements, rev-vdW-DF2 met our marks for enthalpies and temperatures, but missed our mark for changes between like compounds. They're mostly halides, carbonyls, cyclopentadienyls and β-diketonates, with no amide or alkoxide. Some vibrations, single points and gases' shapes were redone after its first scores. On 69 measured crystals the enthalpy's mean error was 13% in rev-vdW-DF2, 13% in r²SCAN-D4, 19% in r²SCAN+rVV10 and 11% in PBE0-D4, with biases of +8%, +3%, +17% and +3%. Part of that is the measurements', as two of one compound differ by 13% on average, in the 39 that have several. In rev-vdW-DF2 the change between 92 like pairs was off by 14 kJ/mol (81% of its mean size), with the right sign in 40 of the 53 changes of 10 kJ/mol or more. On 29, the kelvins at which a measured pressure is reached were off by 8%, 12%, 8% and 12%, in that order of methods, and the pressures by a mean 1.0, 1.6, 1.0 and 1.7 powers of ten. For the 16 metal-organics, hypothetical packings included, log10 of the calculated pressure over the measured one averaged +1.2, +1.9, +0.1 and +2.4, and 9 M(acac)3's entropies of sublimation were 12 to 20% too high, which r²SCAN+rVV10's high enthalpies offset. Hypothetical packings were off by 24% in 25 enthalpies and 15% in 6 temperatures, in rev-vdW-DF2. The worst temperature, ZrBr4's, was off by -44%."], "members": [{"member": "Be4(NO3)6O in P3, COD 1526857", "rev-vdW-DF2": 386.0, "r²SCAN-D4": 387.0, "r²SCAN+rVV10": 463.0, "PBE0-D4": 344.0}, {"member": "Be4(NO3)6O in Pa-3, COD 2006315", "rev-vdW-DF2": 404.0, "r²SCAN-D4": 407.0, "r²SCAN+rVV10": 490.0}], "agreement": {"margin": 5.0, "all methods": {"on_each_member's_sign": {"agree": 2, "disagree": 0}, "on_each_pair's_order": {"agree": 1, "disagree": 0}}, "r²SCAN-D4 against rev-vdW-DF2": {"on_each_member's_sign": {"agree": 2, "disagree": 0}, "on_each_pair's_order": {"agree": 1, "disagree": 0}, "mean_difference": 2.0, "mean_absolute_difference_as_percent_of_the_mean_size": 0.5, "mean_absolute_difference_in_changes_between_members_as_percent_of_their_mean_size": 11.1}, "r²SCAN+rVV10 against rev-vdW-DF2": {"on_each_member's_sign": {"agree": 2, "disagree": 0}, "on_each_pair's_order": {"agree": 1, "disagree": 0}, "mean_difference": 81.5, "mean_absolute_difference_as_percent_of_the_mean_size": 20.6, "mean_absolute_difference_in_changes_between_members_as_percent_of_their_mean_size": 50.0}}}]}